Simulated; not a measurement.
{"formula": "Y3Cu2Ga7", "space_group": "Cmmm", "property": "orbital make-up of the electronic states", "method": {"name": "r²SCAN, with Löwdin's projections of the states", "program": "our DFT code", "known_error": "In our tests on 61 crystals, our DFT code and VASP agreed within 0.05 eV on a centre and 1 point on a share nine times in ten, but another choice of orbitals often changes a share by 10 to 60% of itself, and typically moves a centre by 0.1 eV, or by 0.3 for an early metal's d and 0.7 for a metal's p."}, "notes": ["Our DFT code projects the states on free atoms' orbitals, made orthogonal by Löwdin's method, and our own script averages over energy, so counts and shares are approximate.", "A shell's centre is the mean energy of the middle 80% of its filled states, over all its element's atoms, and its marks are the means around their 10% and 90% points. Its count includes its share of the bonds, so a formally empty shell has one too.", "Energies are from the Fermi level, and states are counted down to −12 eV, or −17 for Y 4d, Ga 4s and Ga 4p. A shell may have gaps between its marks, so its centre is a mean and needn't be a level. Weight in a distant band can pull a mark far out, and the centre too.", "Densities of states are of both spins, and are converged to about 5%, except beside narrow peaks and in dips. Those at the Fermi level are averaged over about 0.1 eV, so beside a steep edge they take in its tail.", "The rest of the states lies in shells that aren't named, such as most elements' outer s, or in no orbital, as between the atoms. Most metals' empty p shells aren't projected on, so their neighbours' counts and shares take in part of that weight.", "The d shell of Y is wide enough to take in part of the neighbours' states, so its weight in the filled states and at the Fermi level can be too high."], "caution": "The crystal's structure or ground state is in some doubt; see the notes after the results.", "values": {"filled_shells": {"Y 4d": {"electrons_per_atom": 2.2, "centre_eV": -2.36, "lower_mark_eV": -6.8, "upper_mark_eV": -0.3}, "Cu 3d": {"electrons_per_atom": 9.6, "centre_eV": -3.76, "lower_mark_eV": -4.4, "upper_mark_eV": -2.8}, "Ga 4s": {"electrons_per_atom": 1.1, "centre_eV": -6.48, "lower_mark_eV": -9.2, "upper_mark_eV": -2.4}, "Ga 4p": {"electrons_per_atom": 2.2, "centre_eV": -2.96, "lower_mark_eV": -7.5, "upper_mark_eV": -0.6}}, "states_at_the_fermi_level_per_eV_per_atom": 0.38, "mean_states_per_eV_per_atom_in_ranges_from_the_fermi_level": {"−1.5 to 0 eV": 0.5, "−0.3 to 0 eV": 0.38, "0 to 0.3 eV": 0.37, "0 to 1.5 eV": 0.32}, "shares_at_the_fermi_level_percent": {"Y 4d": 45, "Ga 4p": 39, "Ga 4s": 6, "Cu 3d": 5, "the rest": 4}, "states_at_the_fermi_level_per_eV_per_atom_of_its_element": {"Y 4d": 0.69, "Cu 3d": 0.13, "Ga 4s": 0.041, "Ga 4p": 0.26}}, "structure": {"cell": {"a": 4.132, "b": 26.047, "c": 4.139}, "sites": [["Y", "2a", 0, 0, 0], ["Y", "4j", 0, 0.3161, 0.5], ["Cu", "4i", 0, 0.1332, 0], ["Ga", "2c", 0.5, 0, 0.5], ["Ga", "4i", 0, 0.2242, 0], ["Ga", "4i", 0, 0.4151, 0], ["Ga", "4j", 0, 0.0849, 0.5]], "relaxed_in": "r²SCAN", "starting_structure": "a calculated one from the Alexandria database"}, "ground_state": {"method": "r²SCAN", "program": "our DFT code", "energy_above_hull_meV_per_atom": 47, "magnetic_order": "none"}, "notes_on_the_results": {"notes": ["Within 1.5 eV of the Fermi level the density of states, per eV and atom and averaged over about 0.1 eV, is highest (0.60) at −1.35 eV. Within 1.5 eV of the Fermi level it is lowest (0.21) at +1.30 eV.", "The remaining notes are on the crystal's structure and ground state.", "Learned potentials relaxed some other structures of this formula and put them higher, and DFT didn't calculate them, so one may still be lower."]}, "run_times": {"this_property": ["Our DFT code, r²SCAN single point with density of states (12 atoms, 9×9×9 k-mesh, 16×16×16 k-mesh for the density of states): 79 s on 16 vCPUs (AMD EPYC)."]}}